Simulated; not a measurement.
{"formula": "CrFe14Si", "space_group": "Cmmm", "property": "orbital make-up of the electronic states", "method": {"name": "r²SCAN, with Löwdin's projections of the states", "program": "our DFT code", "known_error": "In our tests on 61 crystals, our DFT code and VASP agreed within 0.05 eV on a centre and 1 point on a share nine times in ten, but another choice of orbitals often changes a share by 10 to 60% of itself, and typically moves a centre by 0.1 eV, or by 0.3 for an early metal's d and 0.7 for a metal's p."}, "notes": ["Our DFT code projects the states on free atoms' orbitals, made orthogonal by Löwdin's method, and our own script averages over energy, so counts and shares are approximate.", "A shell's centre is the mean energy of the middle 80% of its filled states, over all its element's atoms, and its marks are the means around their 10% and 90% points. Its count includes its share of the bonds, so a formally empty shell has one too.", "Energies are from the Fermi level, and states are counted down to −12 eV, or −17 for Cr 3d and Si 3p. A shell may have gaps between its marks, so its centre is a mean and needn't be a level. Weight in a distant band can pull a mark far out, and the centre too.", "Densities of states are of both spins, and are converged to about 5%, except beside narrow peaks and in dips. Those at the Fermi level are averaged over about 0.1 eV, so beside a steep edge they take in its tail.", "The rest of the states lies in shells that aren't named, such as most elements' outer s, or in no orbital, as between the atoms. Most metals' empty p shells aren't projected on, so their neighbours' counts and shares take in part of that weight.", "The remaining notes are on the crystal's structure and ground state.", "r²SCAN puts the magnetic metals Cr, Fe and Co too low in energy beside many of their compounds, so one that has been made can seem unstable, most of all where that element is among its competing phases.", "r²SCAN can give a metal moments that are too large, or that the real one lacks, and can choose the wrong order."], "structure": {"cell": {"a": 5.877, "b": 7.997, "c": 7.985}, "sites": [["Cr", "2a", 0, 0, 0], ["Fe", "2c", 0.5, 0, 0.5], ["Fe", "2d", 0, 0, 0.5], ["Fe", "4e", 0.25, 0.25, 0], ["Fe", "4f", 0.25, 0.25, 0.5], ["Fe", "8n", 0, 0.2536, 0.2463], ["Fe", "8o", 0.2495, 0, 0.2523], ["Si", "2b", 0.5, 0, 0]], "relaxed_in": "r²SCAN", "starting_structure": "a calculated one from the Alexandria database"}, "values": {"filled_shells": {"Cr 3d": {"electrons_per_atom": 5.0, "centre_eV": -3.2, "lower_mark_eV": -4.8, "upper_mark_eV": -1.1}, "Fe 3d": {"electrons_per_atom": 6.8, "centre_eV": -2.54, "lower_mark_eV": -4.6, "upper_mark_eV": -0.8}, "Si 3p": {"electrons_per_atom": 3.3, "centre_eV": -4.63, "lower_mark_eV": -6.9, "upper_mark_eV": -1.3}}, "states_at_the_fermi_level_per_eV_per_atom": 0.58, "mean_states_per_eV_per_atom_in_ranges_from_the_fermi_level": {"−1.5 to 0 eV": 1.14, "−0.3 to 0 eV": 0.58, "0 to 0.3 eV": 0.62, "0 to 1.5 eV": 0.66}, "shares_at_the_fermi_level_percent": {"Fe 3d": 71, "Cr 3d": 11, "Si 3p": 3, "the rest": 15}, "states_at_the_fermi_level_per_eV_per_atom_of_its_element": {"Cr 3d": 1.04, "Fe 3d": 0.47, "Si 3p": 0.29}}, "ground_state": {"method": "r²SCAN", "program": "our DFT code", "energy_above_hull_meV_per_atom": 38, "magnetic_order": "ferrimagnetic"}, "notes_on_the_results": {"notes": ["Within 1.5 eV of the Fermi level the density of states, per eV and atom and averaged over about 0.1 eV, is highest (1.76) at the lower end of that range. Within 1.5 eV of the Fermi level it is lowest (0.55) at −0.05 eV."]}, "run_times": {"this_property": ["Our DFT code, r²SCAN single point with density of states (16 atoms, 320 k-points, 1,764-point k-mesh for the density of states, spin-polarised): 1.8 min on 16 vCPUs (AMD EPYC)."]}}